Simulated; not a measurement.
{"formula": "Cs2NaCrI6", "space_group": "P-3m1", "property": "refractive index and optical absorption", "method": {"name": "r²SCAN+U+rVV10 by independent particles, moved to HSE06's gap, without excitons, local fields, phonons or spin–orbit coupling", "program": "dft", "known_error": "We have no test on magnets, and in our tests on 54 other crystals with direct gaps over 1.2 eV, it missed the refractive index measured below the gap by 3% on average."}, "notes": ["In a magnet one shift for all transitions is crude, and those within an ion's own shell, which colour many such crystals, are missing. If p, d or f levels of I form a band edge, spin–orbit coupling mixes them, which can brighten a weak or forbidden transition, though not one that parity forbids.", "Spin–orbit coupling, which is left out, narrows the band gap by an estimated 0.08 eV, and may move the onsets by as much.", "The onsets share the error of HSE06's gap. In our tests on 44 magnetic insulators of 3d metals, HSE06 missed the measured gap, mostly an edge of absorption, by 0.7 eV on average, and was usually too wide.", "The remaining notes are on the crystal's structure and ground state.", "In our tests on five chlorides and bromides, the gap in r²SCAN with a U was up to 1.5 eV too narrow.", "r²SCAN+U+rVV10 can choose the wrong magnetic order, or give one to a crystal that really has none."], "caution": "Some of these results are doubtful; see the notes after them.", "structure": {"cell": {"a": 8.075, "c": 7.194}, "sites": [["Cs", "2d", "1/3", "2/3", 0.2658], ["Na", "1a", 0, 0, 0], ["Cr", "1b", 0, 0, 0.5], ["I", "6i", 0.1642, 0.8358, 0.7183]], "relaxed_in": "r²SCAN+U+rVV10 (U = 1 eV on Cr)", "starting_structure": "a calculated one, made by putting other elements into a structure from the Materials Project or the Crystallography Open Database and relaxing it with the learned potential PET-OMat"}, "values": {"refractive_index_at_long_wavelengths": 2.04, "electronic_permittivity": 4.15, "refractive_index_at_589_nm": 2.31, "refractive_index_at_589_nm_by_polarisation": {"across c": 2.36, "along c": 2.19}, "birefringence_at_long_wavelengths": 0.062, "birefringence_at_589_nm": 0.192, "abbe_number": null, "onset_of_direct_absorption_at_1_per_μm_eV": 2.28, "onset_above_band_gap_eV": 0.33, "onset_of_direct_absorption_at_10_per_μm_eV": 2.4, "direct_absorption_at_589_nm_per_μm": 0.017, "efficiency_of_an_ideal_solar_cell_0.5_μm_thick_by_direct_absorption_percent": 14.6}, "ground_state": {"method": "r²SCAN+U+rVV10", "program": "dft", "energy_above_hull_meV_per_atom": 16, "magnetic_order": "antiferromagnetic"}, "notes_on_the_results": {"notes": ["Every transition is moved up by 0.71 eV, which makes the least direct gap 2.07 eV, as in HSE06. The band gap in HSE06 is 1.95 eV, and without phonons nothing is absorbed between the two.", "The transition across r²SCAN+U+rVV10's least direct gap is forbidden or nearly so: its Kane energy 2|p|²/m is under 0.01 eV. The first transition at that point whose mean Kane energy is 1 eV or more lies 2.32 eV higher.", "The polarisations' onsets lie close together: their spread, from where one reaches 1 per μm to where all do, is 0.08 eV.", "Up to 9 eV, the mean ε₂, smoothed by 0.1 eV, has peaks of 3.3 at 2.6 eV, 4.3 at 4.5 eV and 5.7 at 7.7 eV.", "Light of 589 nm lies above the direct gap, so the index there is the real part of a complex one, which we haven't tested and which can change fast with the wavelength. The mean index rises by 0.2951 from 656 to 486 nm, for an Abbe number of 4.4, which doesn't count, since the crystal absorbs at or near those wavelengths.", "Sunlight (AM1.5G) offers 15.7 mA/cm² above the band gap of 1.95 eV, of which a film 500 nm thick on a mirror, with no reflection at its front, absorbs 9.7 by direct transitions. With only the radiative loss of a perfect absorber with that gap, a film's efficiency would be 14.6%.", "The order of its spins splits polarisations that the given structure makes alike, so the spread of the onsets is unsure, and the birefringence may owe something to that order."]}, "run_times": {"this_property": ["HSE06 single point with band energies (20 atoms, 12 k-points, bands at 5 k-points, spin-polarised): 1.9 min on 32 vCPUs (Intel Xeon).", "r²SCAN+U+rVV10 single point with independent-particle optics (20 atoms, 72 k-points, 288 bands, k·p interpolation between the k-points, spin-polarised): 5.5 min on 16 vCPUs (Intel Xeon).", "r²SCAN+U+rVV10 single point with independent-particle optics (20 atoms, 72 k-points, 1 k-point for the optics, 46 empty bands, spin-polarised): 2.4 min on 16 vCPUs (Intel Xeon).", "Together these used 3.1 vCPU-hours."]}}